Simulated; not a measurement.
{"formula": "Ba4Cu3Ge20", "space_group": "Pm-3n", "property": "sound speeds, the Debye temperature, and rough estimates of the thermal conductivity", "method": {"name": "Christoffel's equation for sound, starting from the crystal as relaxed in AM05", "program": "VASP 6.6.1", "in_general": "The elastic constants, from strained cells in the ground state's own method, give the speeds and the Debye temperature. Cahill's model gives the conductivity of a glass, and Slack's formula a rough one for the crystal, with no scattering calculated and the anharmonicity guessed from Poisson's ratio. In our test on 51 measured crystals, with r²SCAN's elastic constants, Slack's was typically off by a factor of 2.6, either way. The ground state's own program gives the stresses. Our own scripts fit the elastic constants to them, and apply the published formulas."}, "structure": {"cell": {"a": 10.612}, "sites": [["Ba", "2a", 0, 0, 0], ["Ba", "6c", 0.25, 0, 0.5], ["Cu", "6d", 0.25, 0.5, 0], ["Ge", "16i", 0.183, 0.183, 0.183], ["Ge", "24k", 0, 0.1195, 0.3174]], "relaxed_in": "AM05", "starting_structure": "a measured one from the Crystallography Open Database"}, "values": {"longitudinal_sound_speed_of_a_polycrystal_in_km/s": null, "shear_sound_speed_of_a_polycrystal_in_km/s": null, "Debye_mean_of_the_sound_speeds_in_km/s": null, "highest_sound_speed_in_any_direction_in_km/s": null, "lowest_sound_speed_in_any_direction_in_km/s": null, "acoustic_impedance_of_a_polycrystal_in_MRayl": null, "Debye_temperature_from_the_elastic_constants_in_K": null, "least_lattice_thermal_conductivity_at_300_K_by_Cahill's_model_in_W/(m_K)": null, "lattice_thermal_conductivity_at_300_K_by_Slack's_formula_in_W/(m_K)": null}, "notes_on_the_results": {"notes": ["Sound, from the elastic constants by VASP's AM05: not settled, since a strained cell's calculation failed."]}, "run_times": {"this_calculation": ["The learned potential PET-OMat, finite-difference Hessian to precondition DFT's relaxation, 2 runs (54 atoms): 12 s each on 4 vCPUs (Intel Xeon).", "VASP, AM05 relaxation in a fixed cell for the elastic constants, unfinished (54 atoms, 6×6×6 k-mesh): 5.0 h on 32 vCPUs (Intel Xeon).", "Together these used 160 vCPU-hours."]}}